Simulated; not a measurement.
{"formula": "CaNi12", "space_group": "I4/mmm", "property": "magnetic moments under pressure", "method": {"name": "r²SCAN, from cells of slightly less and more volume with the shape and atoms relaxed, at 0 K", "program": "dft", "known_error": "In our tests of r²SCAN on three strongly magnetic metals, the net moment's fall with pressure was within 12% of the measured one in two of them, but three times too small in YFe₂, and in 29 crystals whose d ln m/d ln V was 1 or more, another meta-GGA found no magnetic order in half, and typically differed by a factor of two in the rest."}, "notes": ["The remaining notes are on the crystal's structure and ground state.", "r²SCAN can give a metal moments that are too large, or that the real one lacks, and can choose the wrong order."], "structure": {"cell": {"a": 8.169, "c": 4.633}, "sites": [["Ca", "2a", 0, 0, 0], ["Ni", "8f", 0.25, 0.25, 0.25], ["Ni", "8i", 0.3564, 0, 0], ["Ni", "8j", 0.2722, 0.5, 0]], "relaxed_in": "r²SCAN", "starting_structure": "a calculated one from the Alexandria database"}, "values": {"log_moment_slope_with_log_volume": 0.81, "hydrostatic_bulk_modulus_GPa": 164}, "ground_state": {"method": "r²SCAN", "program": "dft", "energy_above_hull_meV_per_atom": 43, "magnetic_order": "ferromagnetic"}, "notes_on_the_results": {"notes": ["With 2% less and more volume (steps of 0.02 in ln V), and the shape and atoms relaxed, in the same magnetic order, the pressure changes by +3.45 and −3.11 GPa, which is a bulk modulus of 164 GPa. Each 1% of volume changes a by 0.36% and c by 0.28%.", "The integral of the spin density's size, which is 0.79 μB per atom, changes by −1.64% when squeezed and by +1.58% when stretched, so d ln m/d ln V is 0.81. The net moment changes by −0.104 and +0.099 μB per formula unit."]}, "run_times": {"this_property": ["r²SCAN relaxation in a fixed cell, 5 runs (13 atoms, 648 k-points, spin-polarised): from 38 s (1 step) to 4.5 min (3 steps) on 16 vCPUs (Intel Xeon), summing to 7.9 min."]}}